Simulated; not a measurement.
{"formula": "CaZnOSe", "space_group": "P6_3mc", "property": "refractive index and optical absorption", "method": {"name": "r²SCAN by independent particles, moved to HSE06's gap, without excitons, local fields, phonons or spin–orbit coupling", "program": "dft", "known_error": "In our tests on 54 crystals with direct gaps over 1.2 eV, it missed the refractive index measured below the gap by 3% on average, while Abbe numbers were about a quarter too high, and absorption near the edge was often only half the measured."}, "notes": ["The onsets share the error of HSE06's gap. In our tests on 150 semiconductors to which it gave 1 to 4 eV, HSE06 missed the measured gap by 0.3 eV on average, and was up to about 1 eV too narrow in ionic ones.", "The remaining notes are on the crystal's structure and ground state.", "The gap in r²SCAN is typically 20 to 30% too narrow, by our tests."], "caution": "Some of these results are doubtful; see the notes after them.", "values": {"refractive_index_at_long_wavelengths": 2.19, "electronic_permittivity": 4.81, "refractive_index_at_589_nm": 2.28, "refractive_index_at_589_nm_by_polarisation": {"across c": 2.33, "along c": 2.18}, "birefringence_at_long_wavelengths": 0.12, "birefringence_at_589_nm": 0.148, "abbe_number": 18, "onset_of_direct_absorption_at_1_per_μm_eV": 3.28, "onset_above_band_gap_eV": 0.04, "onset_of_direct_absorption_at_10_per_μm_eV": 4.24, "direct_absorption_at_589_nm_per_μm": 0, "efficiency_of_an_ideal_solar_cell_0.5_μm_thick_by_direct_absorption_percent": 2.3}, "structure": {"cell": {"a": 3.862, "c": 11.58}, "sites": [["Ca", "2b", "1/3", "2/3", 0], ["Zn", "2a", 0, 0, 0.2161], ["O", "2a", 0, 0, 0.0522], ["Se", "2b", "1/3", "2/3", 0.3035]], "relaxed_in": "r²SCAN", "starting_structure": "a calculated one, made by putting other elements into a structure from the Materials Project or the Crystallography Open Database and relaxing it with the learned potential PET-OMat"}, "ground_state": {"method": "r²SCAN", "program": "dft", "energy_above_hull_meV_per_atom": 24, "magnetic_order": "none"}, "notes_on_the_results": {"notes": ["Every transition is moved up by 0.51 eV, which makes the least direct gap 3.25 eV, as in HSE06. That is also its band gap.", "The transition across r²SCAN's least direct gap, at Γ, is allowed: its Kane energy 2|p|²/m is 6.85 eV, as a mean over polarisations (10 across c and 0.00 along c). That is summed over the 2 transitions within about 0.03 eV of the lowest.", "Some polarisation reaches 1 per μm at 3.26 eV, and at 3.80 eV all of them do, a spread of 0.53 eV. By axis, it is first reached at 3.26 eV across c and 3.80 eV along c.", "Up to 10 eV, the mean ε₂, smoothed, has peaks of 8.6 at 5.5 eV, 8.1 at 6.1 eV and 9.5 at 7.5 eV.", "Spin–orbit coupling, which is left out, narrows the least direct gap by 0.14 eV, and may move the onsets by as much."]}, "run_times": {"this_property": ["HSE06 single point (8 atoms, 72 k-points): 15 s on 16 vCPUs (AMD EPYC).", "r²SCAN single point with independent-particle optics, 2 runs (8 atoms, 147 k-points): 11 s (1 k-point for the optics, 25 empty bands) and 3.2 min (40 empty bands) on 4 vCPUs (AMD EPYC).", "Together these used 17 vCPU-minutes."]}}